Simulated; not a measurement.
{"formula": "CaFeO3", "space_group": "P-1", "property": "effective masses", "method": {"name": "r²SCAN+U without spin–orbit coupling or phonons, as the bare bands' conductivity masses, averaged over each edge's carriers at 300 K", "program": "The DFT code and BoltzTraP2 26.3.1"}, "notes": ["A carrier's mass is the harmonic mean over directions.", "The distance to the next band is the least at one k-point, among the states within 0.1 eV of the edge.", "The moments are held in their order, which a real crystal may have lost at 300 K. Another order, even of nearly the same energy, can halve or double a heavy mass.", "These masses can depend strongly on the U, and with the same U two codes differed by a quarter in one of our tests. Real carriers in such a crystal may hop as small polarons, which are left out.", "The remaining notes are on the crystal's structure and ground state.", "In our tests on oxides, the gap in r²SCAN with a U missed measured ones by 0.5 eV on average, and was about as often too wide as too narrow.", "r²SCAN+U can choose the wrong magnetic order, or give one to a crystal that really has none."], "caution": "Some of these results are doubtful; see the notes after them.", "structure": {"cell": {"a": 5.072, "b": 5.363, "c": 5.576, "alpha": 62.11, "beta": 73.2, "gamma": 85.7}, "sites": [["Ca", "2i", 0.2016, 0.6639, 0.6535], ["Fe", "1a", 0, 0, 0], ["Fe", "1d", 0.5, 0, 0], ["O", "2i", 0.1772, 0.0626, 0.2274], ["O", "2i", 0.1881, 0.6829, 0.0714], ["O", "2i", 0.3692, 0.2166, 0.697]], "relaxed_in": "r²SCAN+U (U = 2.5 eV on Fe)", "starting_structure": "a guess, made by putting other elements into a known structure and scaling its cell"}, "values": {"electron_mass_mₑ": 3.6, "electron_masses_by_direction_mₑ": {"at 8° from [10−1]": 1.7, "at 14° from [101]": 4.9, "at 14° from the normal to the ac plane": 23}, "electron_density_of_states_mass_mₑ": 4.3, "effective_density_of_conduction_states_at_300_K_per_cm3": 2.2e+20, "distance_to_the_next_conduction_band_of_its_spin_eV": 0.19, "hole_mass_mₑ": 5.6, "hole_masses_by_direction_mₑ": {"at 6° from [11−1]": 2.7, "at 18° from [1−1−1]": 7.7, "at 8° from [101]": 29}, "hole_density_of_states_mass_mₑ": 8.5, "effective_density_of_valence_states_at_300_K_per_cm3": 6.2e+20, "distance_to_the_next_valence_band_of_its_spin_eV": 0.27}, "ground_state": {"method": "r²SCAN+U", "program": "dft", "energy_above_hull_meV_per_atom": 137, "magnetic_order": "antiferromagnetic"}, "notes_on_the_results": {"notes": ["The gap of these bands, 1.30 eV, is well under HSE06's, 2.44, but HSE06 can overstate the gaps of such compounds, so either may be the nearer.", "The magnetic cell is twice as large as the crystal's primitive cell. That folds the bands, so the next band can be the same one, brought from another wavevector.", "The remaining notes are on the crystal's structure and ground state.", "The crystal's relaxation began in space group P6_3/mmc with 10 atoms in the primitive cell, and didn't keep that symmetry.", "The crystal lies 137 meV per atom above another structure of this formula, one from the Materials Project in space group Pnma."], "on_the_method": {"known_error": "We have no test on magnets or on bands as narrow as its electrons' and holes', whose masses depend strongly on the functional and the U, and whose real carriers often hop as small polarons."}}, "run_times": {"this_property": ["r²SCAN+U single point with band energies, 6 runs (20 atoms, 168 k-points, spin-polarised): from 21 s (bands at 88 k-points) to 66 s (bands at 320 k-points) on 16 vCPUs, summing to 5.0 min.", "BoltzTraP2, band interpolation and Boltzmann transport (20 atoms, 8 bands, 458 irreducible k-points): 6 s on 4 vCPUs (AMD EPYC).", "Together these used 80 vCPU-minutes."]}}